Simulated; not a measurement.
{"formula": "SrCuP", "space_group": "P6_3/mmc", "property": "surface energy and work function", "of": {"face": "(1 0 -1 2)", "termination": "CuP, with 2 Sr at 0.45 Å beneath it as cut"}, "method": {"name": "r²SCAN on a slab", "program": "dft", "known_error": "In our r²SCAN tests, work functions were 0.2 eV too low on average and up to 0.7 (37 faces of 16 crystals), and five elements' mean surface energies within 21% of measurement; compounds' are untested."}, "notes": ["The surface stress is rough: in our test on one face of a metal, it went from 0.8 to 1.9 N/m with the mesh and the thickness.", "The cut breaks 13.2 Sr–Cu (3.18 Å), 13.2 Sr–P (3.18 Å) and 4.4 Cu–P (2.37 Å) bonds per nm², for the two new faces together.", "The slab is bare and stoichiometric. A learned potential (PET-OMat) chose its cut and starting positions, from which r²SCAN relaxed it. A reconstruction may have been missed, and no other thickness was tried."], "caution": "Some of these results are doubtful; see the notes after them.", "structure": {"cell": {"a": 4.103, "c": 8.514}, "sites": [["Sr", "2a", 0, 0, 0], ["Cu", "2c", "1/3", "2/3", 0.25], ["P", "2d", "1/3", "2/3", 0.75]], "relaxed_in": "r²SCAN", "starting_structure": "a calculated one from the Materials Project", "slab": {"atoms": 30, "thickness_A": 13.6, "surface_cell": {"a": 4.1, "b": 11.09, "gamma": 90.0}}}, "values": {"surface_energy_J_per_m2": 0.85, "work_function_eV": null, "tensile_surface_stress_averaged_over_directions_N_per_m": 0.1, "outer_atoms_move_out_from_slab_middle_A": {"Cu": -0.26, "P": -0.16}}, "ground_state": {"method": "r²SCAN", "program": "dft", "energy_above_hull_meV_per_atom": 0, "magnetic_order": "none"}, "notes_on_the_results": {"notes": ["Those differ slightly, which adds to the error of any difference between the runs, and can by itself fail a check.", "The crystal has next to no gap, but the slab has one of 0.20 eV, and its Fermi level is taken at the middle of that. So its levels are unreliable, and aren't given as values.", "The remaining notes are on the crystal's structure and ground state.", "The ground state's bands, in r²SCAN, touch or overlap only slightly, and that functional can close a real gap."]}, "run_times": {"this_property": ["The learned potential PET-OMat, first guess at the structure, which DFT may not use (6 atoms): 7 s on 4 vCPUs (AMD EPYC).", "The learned potential PET-OMat, screening and relaxations of candidate slabs, 3 runs (at most 112 atoms): from 19 s (1 face) to 3.0 min (13 faces) on 16 vCPUs, summing to 4.4 min.", "r²SCAN relaxation in a fixed cell, 4 runs (cell with vacuum): from 50 s (30 atoms, 36 k-points, 5 steps) to 5.3 min (60 atoms, 20 k-points, 6 steps) on 16 vCPUs (Intel Xeon), summing to 9.2 min.", "r²SCAN single point, 5 runs: from 25 s (12 atoms, 896 k-points) to 2.4 min (30 atoms, 84 k-points, cell with vacuum) on 16 vCPUs, summing to 6.7 min.", "r²SCAN single point, 2 runs (6 atoms, 1,680 k-points): 50 to 65 s each on 4 vCPUs.", "r²SCAN single point with band energies, 2 runs (cell with vacuum): 1.9 min (60 atoms, 42 k-points, bands at 17 k-points) and 2.2 min (30 atoms, 70 k-points, bands at 21 k-points) on 16 vCPUs.", "r²SCAN single point (24 atoms, 112 k-points, cell with vacuum): 86 s on 16 vCPUs (Intel Xeon).", "Together these used 7.0 vCPU-hours.", "These runs were for 4 cuts of its faces together."]}}